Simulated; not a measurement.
{"defect": "a vacancy of O", "passivant": "H", "place": "0.6 Å into the amorphous SiO₂ from interface 2, the C face, (000-1), of 4H-SiC under nitrided SiO₂", "stack": "nitrided SiO₂ on the polar faces of 4H-SiC", "series": ["the passivants of one O vacancy (at O233, a vacancy of O) in a stack of nitrided SiO₂ on the polar faces of 4H-SiC, by the passivant"], "model": "The clean cell has 283 atoms and is 11.1 × 11.1 Å in the plane. It repeats 15 Å of 4H-SiC and 12 Å of amorphous SiO₂, with no vacuum. In the plane the 4H-SiC has r²SCAN's lattice constant (a = 3.078 Å). The film is one small, fully bonded network of about 2.3 g/cm³, which stands in for the glass. It has five N atoms near interface 1, but its band edges and permittivity are taken as the pure oxide's. Interface 1 has six Si–O and five Si–N bonds to the film, with one C adatom on three Si. Interface 2 has three C–Si and three C–O bonds to the film, with eight threefold N atoms in place of C. The cell is one of 48 networks that were annealed by switching bonds under a model of springs, with three H atoms on chosen sorts of site. The learned potential PET-MAD relaxed the lowest, and r²SCAN chose among eight for a low energy, a clean gap, a small field in the channel and a usual density. The cell was aged until 47 anneals and pushes with PET-MAD proposed nothing that r²SCAN put 0.01 eV lower. r²SCAN then relaxed its atoms and its period. A real interface has many local structures, and this is only one.", "method": "Plane-wave PAW DFT in our DFT code, with waves that fade out about a cutoff of 510 eV and end at 561, the one k-point (¼, ¼, ¼) and 0.01 eV of Gaussian smearing. The meta-GGA r²SCAN and the screened hybrid HSE06 each relaxed all the atoms, at a fixed lattice. The learned potential PET-MAD, which knows no charge, relaxed 48 starts of the bare defect and 46 with the passivant, and proposed their forms. Rough neutral single points, and then the relaxed states' orbitals, suggested which charges could be stable with the Fermi level between about -1.6 and 4.7 eV on HSE06's scale below. No charge past ±4 was tried, nor past ±2 in a cell that differs from the clean one only by an O atom or an added H. r²SCAN relaxed the likeliest forms, and any that were built by rule, with the charge +2, +1, 0, −1 or −2 when bare and +1, 0, −1 or −3 with the passivant. In each charge that the bare defect or the passivated one held, it also relaxed any new form among the lowest two that another learned potential found from those forms and 32 or more distortions. For the bare and the passivated defect that search had two rounds, whose starts and forms are counted together, repeats included. The second had more and other distortions, and handed up to twice as many forms to r²SCAN. HSE06 relaxed the lowest of them, and further starts. Each charge's lowest state was then solved again with a free spin and a search for lower electronic states. A charge counts only if it stays at the defect, and its periodic images are removed by this study's own solution of Komsa and Pasquarello's model for layered dielectrics. The single points are only of the charges that HSE06 holds. So small a cell can't show a shallow level. A layer's band edges are calculated apart, in the same functional on a k-mesh, and lined up by the potential at its inner atoms. They are the bulk material's, and lack a thin layer's confinement, though a monolayer's are those of the lone sheet. A crystal's have r²SCAN's shift from spin–orbit coupling, which nothing else has, and a glass's lie in the tails of its bands. No energy has vibrations or temperature.", "known_errors": "Against 10 measured activation energies of H₂'s reaction with dangling bonds and of the H's loss, with zero-point terms, HSE06 was 0.35 eV off on average (16% of their size). That missed our marks, but beat predicting no change between like cases. The others' mean misses were: HISS 0.36 eV (17%), r²SCAN 0.39 eV (18%). At the Si and Ge of a channel, its barriers counted from H₂ in the gas were on average 0.33 eV too low (21%), and its energies to free an H atom 0.48 eV too high (18%). Some of the measured barriers count from H₂ dissolved in the oxide, which could move that first error by 0.1 eV (6%) either way. Those are all in Si, SiGe, SiC or SiO₂, and no other material's, passivant's or step's energy was checked. r²SCAN's anharmonic X–H stretches were on average 2.6% from 12 measured ones, some of them on free surfaces. That failed our check, as it did no better between like cases than predicting no change. Against 10 measured levels of dangling bonds at Si and SiC under SiO₂, HSE06 was 0.58 eV off on average (28% of the gap). That failed our check, as it did no better between like cases than predicting no change. On Si its +1/0 levels were on average 0.31 eV too low (28%), and its 0/−1 levels 0.13 eV too high (12%). On SiC those of a C adatom over a second-layer C, which may not be the measured centre, were 2.01 eV too high (62%). On the hollow site, which was tried afterwards, its +1/0 level was 0.43 eV too low (13%), and its 0/−1 level 0.92 eV too high (28%). Against 46 measured levels of main-group defects in bulk crystals, placed in the middle of such stacks' channels, HSE06 gave a value for 43, and was 0.13 eV off on average (7% of the gap). That missed our marks, but beat predicting no change between like cases. Against 24 measured levels of transition metals placed likewise, HSE06 was 0.18 eV off on average (13% of the gap). That passed our check. Against 9 measured levels in insulators, which are less surely assigned, HSE06 gave a value for 7, and was 0.54 eV off on average (8% of the insulator's calculated gap), mostly too low. That missed our marks, but beat predicting no change between like cases. Against 36 measured valence offsets at insulators, HSE06 was 0.73 eV off on average (36% of their size), mostly too low. That missed our marks, but beat predicting no change between like cases. HSE06's isotropic hyperfine couplings were a median of 22% from 9 measured ones. That missed our marks, but beat predicting no change between like cases. A 4×4 k-mesh moved r²SCAN's formation energies of seven defects by up to 0.03 eV (about 1%) in a stack on Si that is 12 Å wide, and a Si vacancy's by 0.18 eV (about 5%) in one of 11 Å. The search for forms had one round unless the method says two, and it can miss a lower one, above all in a glass. After one round, a harder search put some charge over 0.1 eV lower in r²SCAN in 18 of 70 random defects, by 0.55 eV on average (19% of those formation energies) and up to 1.3. After two, a third round did so in 8 of 50 others, by 0.47 eV on average (23% of those formation energies) and up to 1.0. A state with fewer than two unpaired electrons had our DFT code's light search for lower electronic states, and its standard one lowered none of 180 such states. In 139 defects, VASP's r²SCAN levels on the same structures differed by 0.02 eV on average (0.8% of the first layer's HSE06 gap). In 73 cases drawn at random, a wider search from another seed found a passivated form over 0.1 eV lower in r²SCAN for 21, by up to 3.44 eV (74% of its binding energy). In 69 cases, VASP's r²SCAN binding energy on the same structures differed by 0.03 eV on average (0.5%).", "notes": ["In HSE06's charge +1 the passivant has left the vacancy's neighbours, and bonds only to N15. That charge's energies and levels are those of the open vacancy with the passivant beside it.", "The lone interstitial: In HSE06's charge +1 it brings the new bonds Si106–H284 and C121–H284. In HSE06's charge −1 it brings the new bonds Si76–H284, Si81–H284, Si87–H284 and Si116–H284.", "Bare: The defect may have further levels in its own layer's wider gap, since a charge whose orbital lies in the bands of 4H-SiC can't be kept on it here.", "Bare: At a level outside the gap of 4H-SiC, one of the two charges would in time give its carrier to those bands. It stays at the defect here, since this thin cell's gap is wider or its own atoms hold it.", "With the passivant: The defect may have further levels in its own layer's wider gap, since a charge whose orbital lies in the bands of 4H-SiC can't be kept on it here.", "With the passivant: In charge −1 it lies 2.5 Å into the amorphous SiO₂ from interface 2, the C face, (000-1), of 4H-SiC under nitrided SiO₂.", "The interstitial H that some binding energies count from isn't at the named place in every charge. In HSE06 its charge −1 lies 7.1 Å into the 4H-SiC."], "conventions": "Edges, levels and orbitals count from each functional's own valence edge of 4H-SiC, where that layer comes nearest to the bare defect, though a lone interstitial inside that layer counts from the edge at its own place. A built-in field makes that edge vary with depth, which moves any energy that changes the charge. A binding energy is what it takes to remove the passivant, and a reaction energy is negative where passivation gives energy off. An energy at an edge or at mid-gap has the Fermi level there in 4H-SiC, and each defect in its lowest held charge. Atoms keep their numbers in the clean stack, added ones follow those, and z runs across the layers. Each near atom is at its periodic image nearest the defect, so a bond may cross the cell's edge. An IAO charge is an atom's charge in our DFT code's intrinsic atomic orbitals.", "band_edges_eV": {"HSE06": {"4H-SiC": {"valence": 0.0, "conduction": 3.13}, "amorphous SiO₂": {"valence": -2.27, "conduction": 5.2}}, "HISS": {"4H-SiC": {"valence": 0.0, "conduction": 3.67}, "amorphous SiO₂": {"valence": -2.63, "conduction": 5.92}}, "TASK": {"4H-SiC": {"valence": 0.0, "conduction": 2.96}, "amorphous SiO₂": {"valence": -2.09, "conduction": 6.4}}, "r²SCAN": {"4H-SiC": {"valence": 0.0, "conduction": 2.6}, "amorphous SiO₂": {"valence": -1.84, "conduction": 4.52}}, "G₀W₀ from HSE06, in the bulk crystal, on HSE06's scale, with no like correction to the defect's levels": {"known_error": "G₀W₀'s edges aren't shown to be better than the hybrids'. It has no vertex terms or vibrations, its gap of Si is 1.41 eV, or 26% over the 1.12 measured at room temperature, and a start from r²SCAN made seven crystals' gaps 6 to 15% narrower.", "4H-SiC": {"valence": -0.68, "conduction": 3.01}}}, "binding_energy_eV": {"against a free H atom": {"with both in charge 0": {"HSE06": 1.03, "HISS": 1.14, "r²SCAN": 1.09}, "with both in charge −1": {"HSE06": 4.24, "HISS": 4.33}, "at the valence edge": {"HSE06": 3.9, "HISS": 4.2, "r²SCAN": 3.49}, "at mid-gap": {"HSE06": 2.33, "HISS": 2.36, "r²SCAN": 2.19}, "at the conduction edge": {"HSE06": 2.19, "HISS": 2.49, "r²SCAN": 2.19}}, "against interstitial H, as found at one place 4.9 Å into the 4H-SiC": {"at the valence edge, where HSE06 gives that the charge +1": {"HSE06": 2.25, "r²SCAN": 2.17}, "at mid-gap, where HSE06 gives that the charge +1": {"HSE06": 2.25, "r²SCAN": 2.17}, "at the conduction edge, where HSE06 gives that the charge −1": {"HSE06": 0.97, "r²SCAN": 1.04}}}, "reaction_energy_at_mid-gap_eV": {"exchanging atoms with H₂ molecules": {"HSE06": -0.07, "HISS": -0.1, "r²SCAN": 0.15}}, "effect on the gap of 4H-SiC": {"bare, it is neutral across the gap; with the passivant, it has a deep level in the gap, but in charge +1 the passivant has left the vacancy": ["HSE06", "HISS", "TASK", "r²SCAN"]}, "lowest_held_charges_as_the_Fermi_level_rises_through_that_gap": {"bare": {"HSE06": ["0"], "HISS": ["0"], "TASK": ["0"], "r²SCAN": ["0"]}, "passivated": {"HSE06": ["+1", "−1"], "HISS": ["+1", "−1"], "TASK": ["+1", "−1"], "r²SCAN": ["+1", "−1"]}}, "charge_transition_levels_eV": {"bare": {"0/−1, which are never the lowest together in HSE06": {"HSE06": 5.18, "HISS": 5.51, "TASK": 5.07}, "0/−2": {"HSE06": 4.41, "HISS": 4.84, "TASK": 4.34, "r²SCAN": 3.94}, "−1/−2, which are never the lowest together in HSE06": {"HSE06": 3.64, "HISS": 4.17, "TASK": 3.62}}, "passivated": {"+1/0, which are never the lowest together in HSE06": {"HSE06": 2.87, "HISS": 3.06, "TASK": 2.71, "r²SCAN": 2.4}, "+1/−1": {"HSE06": 2.42, "HISS": 2.69, "TASK": 1.99, "r²SCAN": 1.95}, "0/−1, which are never the lowest together in HSE06": {"HSE06": 1.97, "HISS": 2.32, "TASK": 1.26, "r²SCAN": 1.5}}}, "agreement_of_the_functionals": {"spread_of_the_binding_energy_at_mid-gap": "0.17 eV, or 7% of HSE06's binding energy", "all_give_the_reaction_with_the_elements_one_sign": false}, "bare_at_mid-gap_in_HSE06": [{"charge": "0", "net_spin_moment_mu_B": 0, "atoms": [{"atom": "C10", "bonds_angstrom": {"Si23": 1.941, "Si28": 1.953, "Si26": 1.958, "Si192": 1.962}, "bond_angles_degrees": [103.3, 105.6, 107.1, 107.8, 108.0, 124.1], "iao_charge": -1.06, "iao_charge_in_the_clean_stack": -0.55}, {"atom": "Si192", "bonds_angstrom": {"O230": 1.619, "O242": 1.639, "O283": 1.64, "C10": 1.962}, "bond_angles_degrees": [104.0, 105.4, 108.0, 108.0, 113.9, 117.2], "iao_charge": 1.66, "iao_charge_in_the_clean_stack": 1.82}], "distances_across_the_defect_angstrom": {"C10–Si192": 1.96}, "new_bonds_angstrom": {"C10–Si192": 1.96}, "largest_move_of_a_host_atom_angstrom": {"within 5 Å": 0.9, "beyond": 0.29}, "included_correction_for_periodic_images_eV": 0.0}], "passivated_in_HSE06": [{"charge": "+1", "net_spin_moment_mu_B": 0, "atoms": [{"atom": "H284", "bonds_angstrom": {"N15": 1.029}, "iao_charge": 0.34}, {"atom": "C10", "bonds_angstrom": {"Si28": 1.921, "Si23": 1.949, "Si26": 1.966, "Si192": 1.977}, "bond_angles_degrees": [104.2, 104.6, 105.6, 107.6, 108.0, 125.8], "iao_charge": -1.06, "iao_charge_in_the_clean_stack": -0.55}, {"atom": "Si192", "bonds_angstrom": {"O230": 1.616, "O283": 1.631, "O242": 1.637, "C10": 1.977}, "bond_angles_degrees": [104.1, 105.1, 108.4, 108.8, 113.8, 116.5], "iao_charge": 1.67, "iao_charge_in_the_clean_stack": 1.82}], "distances_across_the_defect_angstrom": {"C10–Si192": 1.98}, "new_bonds_angstrom": {"C10–Si192": 1.98, "N15–H284": 1.03}, "largest_move_of_a_host_atom_angstrom": {"within 5 Å": 0.88, "beyond": 0.26}, "included_correction_for_periodic_images_eV": 0.11, "near_atoms_angstrom": {"C10": [-0.22, 0.08, 1.02], "Si192": [-0.6, -0.14, -0.91], "O230": [0.67, -0.42, -1.87], "O242": [-1.28, 1.29, -1.35], "Si28": [1.48, 0.55, 1.78], "O283": [-1.65, -1.34, -1.23], "Si23": [-0.66, -1.63, 1.84], "Si26": [-1.46, 1.43, 1.74], "H284": [1.93, 2.35, 0.2], "N14": [2.76, -0.61, 1.44], "N9": [0.61, -2.8, 1.41], "Si206": [1.73, 0.51, -2.66], "N15": [1.89, 2.38, 1.23], "O271": [2.88, 0.83, -1.57], "N7": [-2.31, -2.13, 1.46], "C8": [-3.2, 0.88, 1.17], "O275": [-3.49, 0.72, -0.24], "Si219": [-2.87, 1.54, -1.51], "N12": [-1.09, 3.16, 1.34]}}, {"charge": "0", "net_spin_moment_mu_B": 1, "atoms": [{"atom": "H284", "bonds_angstrom": {"C10": 1.096}, "iao_charge": 0.21}, {"atom": "C10", "bonds_angstrom": {"H284": 1.096, "Si28": 1.887, "Si26": 1.905, "Si23": 1.924}, "bond_angles_degrees": [108.0, 108.2, 108.5, 109.5, 110.8, 111.7], "iao_charge": -0.98, "iao_charge_in_the_clean_stack": -0.55}, {"atom": "Si192", "bonds_angstrom": {"O230": 1.613, "O283": 1.642, "O242": 1.647}, "bond_angles_degrees": [106.8, 107.0, 109.4], "iao_charge": 1.35, "iao_charge_in_the_clean_stack": 1.82}], "distances_across_the_defect_angstrom": {"C10–Si192": 3.99}, "new_bonds_angstrom": {"C10–H284": 1.1}, "largest_move_of_a_host_atom_angstrom": {"within 5 Å": 1.12, "beyond": 0.23}, "hirshfeld_spins": {"Si192": 0.65}, "hyperfine_couplings_MHz": [{"atom": "Si192", "isotope": "Si-29", "isotropic": -1054.7, "principal_values": [-1172.5, -995.9, -995.7]}, {"atom": "O230", "isotope": "O-17", "isotropic": -53.5, "principal_values": [-78.8, -41.3, -40.3]}, {"atom": "O283", "isotope": "O-17", "isotropic": -36.7, "principal_values": [-64.6, -23.2, -22.2]}, {"atom": "O242", "isotope": "O-17", "isotropic": -41.6, "principal_values": [-63.0, -31.3, -30.6]}], "localised_orbitals": [{"eV": 0.51, "spin": "up", "filling": 1.0, "share_on_the_near_atoms": 0.9, "largest_shares": {"Si192": 0.6, "O283": 0.1, "O230": 0.1}}, {"eV": 3.83, "spin": "down", "filling": 0.0, "share_on_the_near_atoms": 0.73, "largest_shares": {"Si192": 0.49}}], "included_correction_for_periodic_images_eV": 0.0}, {"charge": "−1", "net_spin_moment_mu_B": 0, "atoms": [{"atom": "H284", "bonds_angstrom": {"Si192": 1.474}, "iao_charge": -0.2}, {"atom": "C10", "bonds_angstrom": {"Si28": 1.805, "Si26": 1.818, "Si23": 1.829}, "bond_angles_degrees": [110.5, 112.1, 112.8], "iao_charge": -1.19, "iao_charge_in_the_clean_stack": -0.55}, {"atom": "Si192", "bonds_angstrom": {"H284": 1.474, "O230": 1.604, "O283": 1.63, "O242": 1.63}, "bond_angles_degrees": [108.3, 109.0, 109.0, 109.6, 109.8, 111.2], "iao_charge": 1.56, "iao_charge_in_the_clean_stack": 1.82}], "distances_across_the_defect_angstrom": {"C10–Si192": 3.96}, "new_bonds_angstrom": {"Si192–H284": 1.47}, "largest_move_of_a_host_atom_angstrom": {"within 5 Å": 1.08, "beyond": 0.09}, "localised_orbitals": [{"eV": 1.38, "spin": "both", "filling": 1.0, "share_on_the_near_atoms": 0.74, "largest_shares": {"C10": 0.57}}], "included_correction_for_periodic_images_eV": 0.01}], "hydrogen's_vibrations_in_r²SCAN": {"charge": "+1", "stretches_with_only_that_bond's_atoms_moving_per_cm": [{"bond": "N15–H284", "length_angstrom": 1.032, "with_H": {"harmonic": 3309, "anharmonic_fundamental": 3156}, "with_D": {"harmonic": 2418, "anharmonic_fundamental": 2336}}], "harmonic_modes_of_its_H_with_all_other_atoms_held_per_cm": [1021, 1055, 3206], "their_zero_point_energy_eV": {"H": 0.327, "D": 0.232}}, "higher_forms_with_the_passivant": {"charge +1": {"r²SCAN": [{"eV_higher": 0.1, "net_spin_moment_mu_B": 0, "new_bonds_angstrom": {"N9–H284": 1.03, "C10–Si192": 1.97}}, {"eV_higher": 0.14, "net_spin_moment_mu_B": 0, "new_bonds_angstrom": {"C10–Si192": 1.97, "N14–H284": 1.03}}, {"eV_higher": 1.06, "net_spin_moment_mu_B": 0, "new_bonds_angstrom": {"C10–Si192": 1.91, "O230–H284": 0.98}}, {"eV_higher": 1.43, "net_spin_moment_mu_B": 0, "new_bonds_angstrom": {"C10–H284": 1.11}}, {"eV_higher": 1.6, "net_spin_moment_mu_B": 0, "new_bonds_angstrom": {"C10–Si192": 2.02, "C10–H284": 1.12}, "broken_bonds_angstrom": {"C10–Si28": 2.4}}, {"eV_higher": 1.95, "net_spin_moment_mu_B": 0, "new_bonds_angstrom": {"C10–Si192": 1.98, "C10–H284": 1.12, "Si26–H284": 1.75}, "broken_bonds_angstrom": {"C10–Si26": 2.7}}, {"eV_higher": 3.06, "net_spin_moment_mu_B": 0, "new_bonds_angstrom": {"Si192–H284": 1.47}}]}, "charge 0": {"HSE06": [{"eV_higher": 0.26, "net_spin_moment_mu_B": 1, "new_bonds_angstrom": {"C10–Si192": 1.96, "N15–H284": 1.03}}], "r²SCAN": [{"eV_higher": 0.2, "net_spin_moment_mu_B": 1, "new_bonds_angstrom": {"C10–H284": 1.12}}, {"eV_higher": 0.25, "net_spin_moment_mu_B": 1, "new_bonds_angstrom": {"C10–Si192": 1.96, "N15–H284": 1.03}}, {"eV_higher": 0.29, "net_spin_moment_mu_B": 1, "new_bonds_angstrom": {"Si192–H284": 1.47}}, {"eV_higher": 0.33, "net_spin_moment_mu_B": 1, "new_bonds_angstrom": {"C10–Si192": 1.93, "N14–H284": 1.02}}, {"eV_higher": 0.48, "net_spin_moment_mu_B": 1, "new_bonds_angstrom": {"N9–H284": 1.03, "C10–Si192": 1.94}}, {"eV_higher": 1.04, "net_spin_moment_mu_B": 1, "new_bonds_angstrom": {"C10–Si192": 1.9, "C10–H284": 1.11}, "broken_bonds_angstrom": {"C10–Si26": 2.85}}, {"eV_higher": 1.17, "net_spin_moment_mu_B": 1, "new_bonds_angstrom": {"C10–Si192": 1.89, "C10–H284": 1.1}, "broken_bonds_angstrom": {"C10–Si28": 2.79}}, {"eV_higher": 1.27, "net_spin_moment_mu_B": 1, "new_bonds_angstrom": {"C10–Si192": 1.94, "C10–H284": 1.11}, "broken_bonds_angstrom": {"C10–Si23": 2.83}}, {"eV_higher": 1.53, "net_spin_moment_mu_B": 1, "new_bonds_angstrom": {"C10–Si192": 1.87, "O230–H284": 0.98}}]}, "charge −1": {"r²SCAN": [{"eV_higher": 0.34, "net_spin_moment_mu_B": 0, "new_bonds_angstrom": {"Si192–H284": 1.44}}, {"eV_higher": 0.86, "net_spin_moment_mu_B": 0, "new_bonds_angstrom": {"C10–Si192": 1.95, "Si216–H284": 1.51}}, {"eV_higher": 1.2, "net_spin_moment_mu_B": 0, "new_bonds_angstrom": {"C10–H284": 1.1}}, {"eV_higher": 2.04, "net_spin_moment_mu_B": 0, "new_bonds_angstrom": {"C10–Si192": 1.91, "C10–H284": 1.1}, "broken_bonds_angstrom": {"C10–Si28": 3.05}}, {"eV_higher": 2.62, "net_spin_moment_mu_B": 0, "new_bonds_angstrom": {"Si192–Si206": 2.38, "O230–H284": 0.97}, "broken_bonds_angstrom": {"Si206–O230": 2.74}}]}}, "charges_tried_and_not_held_with_the_passivant": {"r²SCAN": {"−3": "an electron lay in the stack's own empty states, wholly or in part"}}, "run_times": ["r²SCAN relaxation in our DFT code, 34 runs (282 to 284 atoms): 42 to 799 s each on 16 vCPUs (AMD EPYC, AMD EPYC 9755, AMD EPYC 9R45, Intel Xeon, Intel Xeon 6975P-C).", "search of the defect's forms with the learned potential PET-MAD, 6 runs (282 to 284 atoms): 417 to 948 s each on 16 vCPUs (AMD EPYC, Intel Xeon).", "r²SCAN single point with a search for lower states in our DFT code, 7 runs (282 to 284 atoms): 96 to 334 s each on 16 vCPUs (AMD EPYC, AMD EPYC 9755).", "r²SCAN rough single points on the proposed forms in our DFT code, 13 runs (282 to 284 atoms): 34 to 127 s each on 16 vCPUs (AMD EPYC, AMD EPYC 9755, Intel Xeon, Intel Xeon 6975P-C).", "relaxations with a learned potential, and not DFT, 17 runs (282 to 284 atoms): 6 to 18 s each on one shared H100.", "HSE06 relaxation in our DFT code, 10 runs (282 to 284 atoms): 188 to 2,080 s each on 16 vCPUs (AMD EPYC, Intel Xeon).", "HSE06 single point with a search for lower states in our DFT code, 5 runs (283 to 284 atoms): 33 to 54 s each on one H100.", "HSE06 single point with a search for lower states in our DFT code, 3 runs (282 atoms): 889 to 2,050 s each on 32 vCPUs (AMD EPYC 9755, Intel Xeon).", "HISS single point with a search for lower states in our DFT code, 6 runs (282 to 283 atoms): 46 to 80 s each on one H100.", "HISS single point with a search for lower states in our DFT code (283 atoms): 56 s on one H200.", "TASK single point with a search for lower states in our DFT code, 6 runs (282 to 283 atoms): 11 to 15 s each on one H100.", "TASK single point with a search for lower states in our DFT code (283 atoms): 86 s on 16 vCPUs (AMD EPYC).", "r²SCAN relaxation in our DFT code, 37 runs (283 atoms): 10 to 41 s each on one H100.", "r²SCAN single point with a search for lower states in our DFT code, 4 runs (283 atoms): 11 to 14 s each on one H100.", "HSE06 relaxation in our DFT code, 5 runs (283 to 284 atoms): 14 to 29 s each on one H100.", "r²SCAN displacements of hydrogen in our DFT code (283 atoms): 589 s on 16 vCPUs (AMD EPYC 9755).", "HSE06 relaxation in our DFT code (284 atoms): 21 s on one H200.", "HSE06 single point with a search for lower states in our DFT code, 2 runs (284 atoms): 29 to 39 s each on one H200."]}